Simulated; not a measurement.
{"formula": "CuPt3O6", "space_group": "Cmmm", "property": "a calculation that gave no result", "of": {"calculation": "the spins' linear response", "settings": {"transition": "Curie", "functional": "r2SCAN"}}, "method": {"name": "the spins' linear response, for the crystal as relaxed in r²SCAN+U (U = 3 eV on Cu)", "program": "dft"}, "notes": ["The remaining notes are on the crystal's structure and ground state.", "r²SCAN+U can choose the wrong magnetic order, or give one to a crystal that really has none."], "caution": "The crystal's structure or ground state is in some doubt; see the notes after the results.", "structure": {"cell": {"a": 7.158, "b": 9.975, "c": 3.132}, "sites": [["Cu", "2a", 0, 0, 0], ["Pt", "2b", 0.5, 0, 0], ["Pt", "4f", 0.25, 0.25, 0.5], ["O", "4j", 0, 0.1471, 0.5], ["O", "8p", 0.2072, 0.3715, 0]], "relaxed_in": "r²SCAN+U (U = 3 eV on Cu)", "starting_structure": "a calculated one from the Open Quantum Materials Database"}, "ground_state": {"method": "r²SCAN+U", "program": "dft", "energy_above_hull_meV_per_atom": 0, "magnetic_order": "ferromagnetic", "kind_of_order_is_decided_in_this_method": false}, "notes_on_the_results": {"notes": ["The calculation in r²SCAN gave no ordering temperature. The response leaves out the U with which the crystal was relaxed. The response couldn't be completed, as happens where a moment dies on the finer mesh or the state is unstable, so there are no values.", "The remaining notes are on the crystal's structure and ground state.", "The magnetic order is undecided, since the lowest states are too close to rank with confidence.", "The crystal comes out as a metal with its U, which suits insulators: a U favours moments, and an order of charges or orbitals that would open a gap can be missed."]}, "run_times": {"this_calculation": ["r²SCAN single point (10 atoms, 144 k-points, spin-polarised, light settings): 13 s on 4 vCPUs (AMD EPYC).", "r²SCAN single point with exchange couplings, stopped by an error (10 atoms, 1,024 k-points, spin-polarised): 6.3 min on 16 vCPUs (AMD EPYC).", "Together these used 1.7 vCPU-hours."]}}